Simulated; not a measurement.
{"formula": "TiAu8Al2", "space_group": "C2/m", "property": "magnetic ground state among collinear orders", "method": {"name": "r²SCAN", "program": "dft", "known_error": "On metals with no moment on V to Ni or in an f shell in our tests, it told rightly whether a magnet has a net moment or is an antiferromagnet in 4 of 7, gave moments to 7 of 18 that have no magnetic order, and made weak magnets' moments several times too large. Its competing phases and elements may have used any of our builds. Put on one zero, their energies agreed within 0.13 meV per atom in nine of ten, but about one magnetic run in fifty ended in another state."}, "notes": ["The moments are spins alone, and a site's is that within a sphere whose radius is about 0.4 of its atom's shortest bond.", "The values with spin–orbit coupling rest on a further run, with no atom moved and the spins started along c. All the others leave it out.", "r²SCAN can give a metal moments that are too large, or that the real one lacks, and can choose the wrong order."], "caution": "Some of these results are doubtful; see the notes after them.", "structure": {"cell": {"a": 8.261, "b": 10.868, "c": 4.401, "beta": 101.91}, "sites": [["Ti", "2a", 0, 0, 0], ["Au", "4g", 0, 0.2505, 0], ["Au", "4i", 0.3375, 0, 0.0672], ["Au", "8j", 0.176, 0.1321, 0.5417], ["Al", "4h", 0, 0.3636, 0.5]], "relaxed_in": "r²SCAN", "starting_structure": "a calculated one from the Alexandria database"}, "values": {"magnetic_order": "antiferromagnetic", "kind_of_order_is_decided_in_this_method": true, "net_moment_μB_per_formula_unit": 0.0, "site_moments_μB": {"Ti": [0.66, -0.66]}, "with_spin_orbit": {"sizes_of_spin_moments_μB": {"Ti": 0.59}}, "without_it_on_the_same_k_points": {"sizes_of_spin_moments_μB": {"Ti": 0.69}}, "list_of_orders": [{"order": "the ground state's order (spins opposed in none of the Ti–Ti pairs at 4.38 Å and all at 6.84 Å)", "energy_meV_per_magnetic_atom": -5.1}, {"order": "parallel spins", "energy_meV_per_magnetic_atom": 0}, {"order": "spins opposed in none of the Ti–Ti pairs at 4.38 Å and half at 6.84 Å", "energy_meV_per_magnetic_atom": 5.6}, {"order": "spins opposed in all of the Ti–Ti pairs at 4.38 Å and all at 6.84 Å", "energy_meV_per_magnetic_atom": 12.5}]}, "ground_state": {"method": "r²SCAN", "program": "dft", "energy_above_hull_meV_per_atom": 89}, "notes_on_the_results": {"notes": ["By their coarse meshes of k-points, the list's energies can be several meV off.", "Spins are parallel out to 4.40 Å, and opposed in all of the Ti–Ti pairs at 6.83 Å and in all at 7.65 Å. The spins form alternating (010) layers, 5.4 Å apart.", "This is the lowest state found from eight collinear starts. The list's distances and energies, per Ti, are from rougher runs with fewer k-points, on the structure relaxed from parallel spins. With the two compared states relaxed and with the full k-points, this state lies 5.4 meV per Ti below parallel spins. The list leaves out further states, from +12.8 up."]}}